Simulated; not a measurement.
{"formula": "CsGaPu2Cl8", "space_group": "P2/m", "property": "effective masses", "method": {"name": "r²SCAN+rVV10 without spin–orbit coupling or phonons, as the bare bands' conductivity masses, averaged over each edge's carriers at 300 K", "program": "The DFT code and BoltzTraP2 26.3.1"}, "notes": ["A carrier's mass is the harmonic mean over directions.", "The distance to the next band is the least at one k-point, among the states within 0.1 eV of the edge.", "A density-of-states mass is that of one band with both spins which would hold as many carriers.", "The moments are held in their order, which a real crystal may have lost at 300 K. Another order, even of nearly the same energy, can halve or double a heavy mass.", "Values are capped at 50 mₑ. A heavier mass is only rough, and the interpolation's noise can make it far too light.", "In reality an actinide's 5f bands are much changed by spin–orbit coupling and by correlation, which are left out, so the figures for any edge that is made of them are only a rough guide.", "Coordinates of k are in the reciprocal axes of the conventional cell.", "The remaining notes are on the crystal's structure and ground state.", "A partly filled 5f shell has several states in r²SCAN, and a calculation can end in one that is up to 0.1 eV per atom above the lowest, with another gap and another ranking of the magnetic orders.", "r²SCAN puts the filled 5f levels of plutonium too high and the empty ones too low, so the real gap may be much wider than r²SCAN's, as it was by 1.5 to 2 eV in our tests of three dioxides.", "With spin–orbit coupling a gap in r²SCAN+rVV10 is usually too narrow, so it needn't be nearer the real one than the gap without.", "r²SCAN+rVV10 can choose the wrong magnetic order, or give one to a crystal that really has none."], "caution": "Some of these results are doubtful; see the notes after them.", "structure": {"cell": {"a": 7.643, "b": 9.512, "c": 4.772, "beta": 91.29}, "sites": [["Cs", "1a", 0, 0, 0], ["Ga", "1b", 0, 0.5, 0], ["Pu", "2l", 0.5, 0.2543, 0.5], ["Cl", "2m", 0.2972, 0, 0.5107], ["Cl", "2n", 0.2807, 0.5, 0.505], ["Cl", "4o", 0.2895, 0.2608, 0.0015]], "relaxed_in": "r²SCAN+rVV10", "starting_structure": "a calculated one from the Alexandria database"}, "values": {"electron_mass_mₑ": 16, "electron_masses_by_direction_mₑ": {"along c": 9.7, "along b": 13, "along a": "over 50"}, "electron_density_of_states_mass_mₑ": 7.4, "effective_density_of_conduction_states_at_300_K_per_cm3": 5.1e+20, "conduction_bottom_at": "zone-boundary point k = (0.5, 0, −0.5)", "distance_to_the_next_conduction_band_of_its_spin_eV": 0.0, "distance_to_the_conduction_bottom_of_the_other_spin_eV": 1.62, "hole_mass_mₑ": 9.3, "hole_masses_by_direction_mₑ": {"along b": 5.0, "at 6° from c": 9.1, "at 6° from the normal to the bc plane": "over 50"}, "hole_density_of_states_mass_mₑ": 5.5, "effective_density_of_valence_states_at_300_K_per_cm3": 3.3e+20, "valence_top_at": "zone-boundary point k = (0.5, 0, 0)", "distance_to_the_next_valence_band_of_its_spin_eV": 0.0, "distance_to_the_valence_top_of_the_other_spin_eV": 1.28}, "ground_state": {"method": "r²SCAN+rVV10", "program": "dft", "energy_above_hull_meV_per_atom": 112, "magnetic_order": "ferromagnetic", "kind_of_order_is_decided_in_this_method": false}, "notes_on_the_results": {"notes": ["Electrons, whose edge lies at the zone-boundary point k = (0.5, 0, −0.5): 9.68 mₑ along c, 13.1 along b and 190 along a, with a harmonic mean of 16.2. Their density-of-states mass, that of one band with both spins which would hold as many carriers as all their valleys do, is 7.45 mₑ. At the edge's own wavevector, the next band of its spin lies 0.09 eV higher. Among the states within 0.1 eV of the edge, that vertical distance falls to zero. The other spin's edge lies about 1.62 eV higher.", "Holes, whose edge lies at the zone-boundary point k = (0.5, 0, 0): 5.04 mₑ along b, 9.07 at 6° from c and 66 at 6° from the normal to the bc plane, with a harmonic mean of 9.27. Their density-of-states mass, that of one band with both spins which would hold as many carriers as all their valleys do, is 5.52 mₑ. At the edge's own wavevector, the next band of its spin lies 0.04 eV lower. Among the states within 0.1 eV of the edge, that vertical distance falls to zero. The other spin's edge lies about 1.28 eV lower.", "The gap of these bands, 0.80 eV, is well under HSE06's, 3.12, so their edges may be other states than the real ones, or have other shapes.", "The remaining notes are on the crystal's structure and ground state.", "The crystal's relaxation moved far from the starting structure.", "The ground state's moments on plutonium are the spins alone, without the orbital moments that spin–orbit coupling brings. The real moments on plutonium, and their order, may be quite different, or they may vanish.", "The magnetic order is undecided, since the lowest states are too close to rank with confidence.", "The magnetic order is in doubt, since the runs that ranked the orders may have filled the orbitals differently."], "on_the_method": {"known_error": "We have no test on magnets or on bands as narrow as its electrons' and holes', whose masses depend strongly on the functional, and whose real carriers often hop as small polarons."}}, "run_times": {"this_property": ["r²SCAN+rVV10 single point with band energies, 5 runs (12 atoms, 120 k-points, spin-polarised): from 55 s (bands at 52 k-points) to 1.7 min (bands at 320 k-points) on 16 vCPUs (AMD EPYC), summing to 6.2 min.", "BoltzTraP2, band interpolation and Boltzmann transport (12 atoms, 8 bands, 470 irreducible k-points): 6 s on 4 vCPUs (AMD EPYC).", "Together these used 1.7 vCPU-hours."]}}